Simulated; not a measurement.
{"formula": "Ca3Zn2Ga", "space_group": "P-3m1", "property": "relaxed structure and formation energy", "method": {"name": "r²SCAN", "program": "dft", "known_error": "On alloys and other crystals with few anions or none in our tests, it missed measured formation enthalpies by 0.05 eV per atom and volumes by 1.5% on average. Its competing phases and elements may have used any of our builds. Put on one zero, their energies agreed within 0.13 meV per atom in nine of ten, but about one magnetic run in fifty ended in another state."}, "notes": ["A learned potential took the relaxation's first steps, and DFT finished it. No distortion of lower symmetry was looked for, except any that an order of spins or orbitals brings, so the crystal may be unstable against one.", "The hull is built from a list of measured and predicted phases of these elements, in the same method. Most of those were relaxed by a learned potential and then loosely by DFT, which in a few left the potential's cell as it was.", "The states at the Fermi level are averaged over about 0.1 eV.", "A label such as Ca1 counts that element's sites, in the structure's order.", "The formation energy is relative to fcc Ca, hcp Zn and α-Ga.", "Our list of phases has no other structure of this formula, so none was compared."], "values": {"formation_energy_eV_per_atom": -0.328, "energy_above_hull_meV_per_atom": 34, "cohesive_energy_eV_per_atom": 2.33, "band_gap_eV": 0.0, "states_at_fermi_level_per_eV_per_atom": 0.55, "unenhanced_sommerfeld_coefficient_mJ_per_K2_per_mol_of_atoms": 1.3, "density_g_per_cm3": 3.65, "volume_Å3_per_atom": 24.3, "magnetic_order": "none", "dimensions_of_bonding": 3, "is_polar": false, "nearest_neighbours_Å": {"Ca–Ga": 3.14, "Ca–Zn": 3.15}, "neighbours": {"Ca1": "3 Ga at 3.14 Å, 5 Zn (1 at 3.15, 3 at 3.16 and 1 at 3.19 Å) and 6 Ca (3 at 3.64 and 3 at 3.65 Å)", "Ca2": "4 Zn (3 at 3.16 and 1 at 3.17 Å), 4 Ga (3 at 3.17 and 1 at 3.19 Å) and 6 Ca at 3.64 Å", "Ca3": "1 Ga at 3.14 Å, 7 Zn (3 at 3.15, 3 at 3.16 and 1 at 3.19 Å) and 6 Ca (3 at 3.65 and 3 at 3.66 Å)", "Zn1, Zn2 and Zn3": "8 Ca at 3.15 to 3.19 Å", "Ga": "8 Ca (4 at 3.14, 3 at 3.17 and 1 at 3.19 Å)"}, "shortest_distances_of_other_pairs_Å": {"Zn–Ga": 3.64, "Zn–Zn": 3.65}, "lowest_mixture_of_other_formulas": [{"formula": "CaZn2", "space_group": "Imma", "share_of_atoms": 0.5, "formation_energy_eV_per_atom": -0.318, "structure_is_from": "the Materials Project"}, {"formula": "Ca28Ga11", "space_group": "Imm2", "share_of_atoms": 0.361, "formation_energy_eV_per_atom": -0.362, "structure_is_from": "the Materials Project"}, {"formula": "Ca8Ga7", "space_group": "P2_13", "share_of_atoms": 0.139, "formation_energy_eV_per_atom": -0.519, "structure_is_by_analogy": true}], "energy_above_that_mixture_meV_per_atom": 34}, "structure": {"cell": {"a": 5.153, "c": 12.683}, "sites": [["Ca", "2c", 0, 0, 0.2486], ["Ca", "2d", "1/3", "2/3", 0.0829], ["Ca", "2d", "1/3", "2/3", 0.5842], ["Zn", "1a", 0, 0, 0], ["Zn", "1b", 0, 0, 0.5], ["Zn", "2d", "1/3", "2/3", 0.333], ["Ga", "2d", "1/3", "2/3", 0.8317]], "relaxed_in": "r²SCAN", "before_relaxation": {"source": "a calculated one from the Alexandria database", "space_group": "P-3m1", "cell": {"a": 5.197, "c": 12.765}, "sites": [["Ca", "2c", 0, 0, 0.2482], ["Ca", "2d", "1/3", "2/3", 0.0825], ["Ca", "2d", "1/3", "2/3", 0.5844], ["Zn", "1a", 0, 0, 0], ["Zn", "1b", 0, 0, 0.5], ["Zn", "2d", "1/3", "2/3", 0.3305], ["Ga", "2d", "1/3", "2/3", 0.8312]]}}, "notes_on_the_results": {"notes": ["The relaxed crystal is itself among the listed phases, one from Alexandria.", "No lower state came from starting with parallel spins."]}, "run_times": {"relaxation_and_ground_state": ["The learned potential PET-MAD, first guess at the structure, which DFT may not use (12 atoms): 14 s on 4 vCPUs (AMD EPYC).", "r²SCAN single point, 5 runs (12 atoms): from 11 s (144 k-points, light settings) to 32 s (400 k-points) on 4 vCPUs (Intel Xeon), summing to 2.1 min.", "r²SCAN relaxation (12 atoms, 144 k-points, 4 steps): 6 s on 16 vCPUs (Intel Xeon).", "r²SCAN single point with band energies (12 atoms, 192 k-points, bands at 110 k-points): 20 s on 16 vCPUs (Intel Xeon).", "Together these used 16 vCPU-minutes."]}}